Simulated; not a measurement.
{"formula": "LiAg4Cl5", "space_group": "P3m1", "property": "Bader charges", "method": {"name": "r²SCAN+rVV10, with Bader's analysis of the density", "program": "our DFT code", "known_error": "In our tests on over 100 crystals, our DFT code's and VASP's mean charges of an element differed by 0.01 e in the median, and by about 0.3 e at most, in perchlorates, where our DFT code's match a calculation with all the electrons."}, "notes": ["Sites are numbered by element in the order of the structure's list, and are given only where an element's atoms differ by 0.05 e or more.", "A Bader charge is not an oxidation state: in a salt it's usually smaller, and in an alloy it also counts how the atoms share the space.", "Our own script averages the atoms' charges, and gives any maximum of the density on a bond between two like atoms of a non-metal or metalloid to those atoms.", "The remaining notes are on the crystal's structure and ground state.", "r²SCAN+rVV10 puts Cu's and Ag's filled d levels too high, so such a compound's gap is typically 1 to 2 eV too narrow, and can close."], "values": {"mean_charges_e": {"Li": 0.9, "Ag": 0.58, "Cl": -0.64}, "charges_of_unlike_sites_e": {"Cl1": -0.68, "Cl2": -0.58, "Cl3": -0.58, "Cl4": -0.58, "Cl5": -0.68, "Cl6": -0.8, "Cl7": -0.8, "Cl8": -0.58, "Cl9": -0.58, "Cl10": -0.58}, "mean_basin_volumes_Å3": {"Li": 3.7, "Ag": 23.3, "Cl": 29.3}}, "structure": {"cell": {"a": 3.957, "c": 35.94}, "sites": [["Li", "1a", 0, 0, 0], ["Li", "1a", 0, 0, 0.1889], ["Ag", "1a", 0, 0, 0.383], ["Ag", "1a", 0, 0, 0.5904], ["Ag", "1a", 0, 0, 0.7978], ["Ag", "1b", "1/3", "2/3", 0.0901], ["Ag", "1b", "1/3", "2/3", 0.279], ["Ag", "1b", "1/3", "2/3", 0.4867], ["Ag", "1b", "1/3", "2/3", 0.6941], ["Ag", "1b", "1/3", "2/3", 0.9015], ["Cl", "1a", 0, 0, 0.1247], ["Cl", "1a", 0, 0, 0.3134], ["Cl", "1a", 0, 0, 0.5208], ["Cl", "1a", 0, 0, 0.7282], ["Cl", "1a", 0, 0, 0.9358], ["Cl", "1b", "1/3", "2/3", 0.0205], ["Cl", "1b", "1/3", "2/3", 0.2094], ["Cl", "1b", "1/3", "2/3", 0.4171], ["Cl", "1b", "1/3", "2/3", 0.6245], ["Cl", "1b", "1/3", "2/3", 0.832]], "relaxed_in": "r²SCAN+rVV10", "starting_structure": "a calculated one from the Alexandria database"}, "ground_state": {"method": "r²SCAN+rVV10", "program": "our DFT code", "energy_above_hull_meV_per_atom": 80, "magnetic_order": "none"}, "run_times": {"this_property": ["Our DFT code, r²SCAN+rVV10 single point with Bader charges (20 atoms, 144 k-points): 32 s on 16 vCPUs (Intel Xeon)."]}}